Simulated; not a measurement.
{"formula": "Ag2HgSnSe3S", "space_group": "Cm", "property": "electric field gradients and quadrupole couplings", "method": {"name": "r²SCAN+rVV10", "program": "dft", "known_error": "These runs use's own PAW data, which differ from the ground state's."}, "notes": ["The gradients are for atoms at rest. Vzz is the tensor's principal value of largest size. A coupling is the size of eQVzz/h, for the isotope's tabulated quadrupole moment Q (Stone, IAEA, INDC(NDS)-0833, 2021). A site's number counts its element's sites in the structure's order.", "Spin–orbit coupling is left out, which can move the gradients at and beside Hg and Sn. In our tests it moved some heavy elements' by next to nothing, and Bi's in Bi₂Se₃ by over half.", "We haven't compared a gradient at Hg with measurement, so the known error doesn't cover it.", "The remaining notes are on the crystal's structure and ground state.", "The ground state's two gaps alone don't show whether spin–orbit coupling has inverted the bands.", "r²SCAN+rVV10 puts Cu's and Ag's filled d levels too high, so such a compound's gap is typically 0.6 to 1.1 eV too narrow, and can close."], "caution": "Some of these results are doubtful; see the notes after them.", "structure": {"cell": {"a": 8.327, "b": 8.425, "c": 7.347, "beta": 124.24}, "sites": [["Ag", "4b", 0, 0.2289, 0], ["Hg", "2a", 0.5323, 0, 0.483], ["Sn", "2a", 1.0214, 0, 0.4844], ["Se", "2a", 0.6492, 0, 0.2161], ["Se", "4b", 0.1242, 0.242, 0.7357], ["S", "2a", 0.1463, 0, 0.2558]], "relaxed_in": "r²SCAN+rVV10", "starting_structure": "a calculated one from the Open Quantum Materials Database"}, "values": {"sites": {"Ag": {"Vzz_1e21_V_per_m2": -5.74, "asymmetry": 0.55}, "Hg": {"Vzz_1e21_V_per_m2": 14.5, "asymmetry": 0.39, "Vzz_axis": "at 85° to its shortest bond (to Se)", "isotope": "201Hg", "quadrupole_coupling_size_MHz": 136, "highest_NQR_line_MHz": 69.5}, "Sn": {"Vzz_1e21_V_per_m2": 1.86, "asymmetry": 0.96}, "Se1": {"Vzz_1e21_V_per_m2": -22.4, "asymmetry": 0.97}, "Se2": {"Vzz_1e21_V_per_m2": 24.6, "asymmetry": 0.87}, "S": {"Vzz_1e21_V_per_m2": 10.9, "asymmetry": 0.5, "isotope": "33S", "quadrupole_coupling_size_MHz": 18.3, "highest_NQR_line_MHz": 9.53}}}, "ground_state": {"method": "r²SCAN+rVV10", "program": "dft", "energy_above_hull_meV_per_atom": 24, "magnetic_order": "none"}, "notes_on_the_results": {"notes": ["Where the asymmetry is near 1, Vzz's sign and axis say little."]}, "run_times": {"this_property": ["r²SCAN+rVV10 single point with electric field gradients (8 atoms, 180 k-points): 34 s on 4 vCPUs (Intel Xeon)."]}}